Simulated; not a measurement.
{"formula": "CuGa3As2Te2", "space_group": "P-4m2", "property": "Seebeck coefficient against doping and temperature", "of": {"carriers": "holes"}, "method": {"name": "Boltzmann equation at a constant relaxation time, on r²SCAN's bands with spin–orbit coupling and without rVV10", "program": "The DFT code and BoltzTraP2 26.3.1", "known_error": "In our tests on 18 doped crystals with gaps under 1 eV in r²SCAN, it missed 76 measured coefficients by 24 μV/K in the median, and nine in ten by under 100. Our checks add no k-points between the lines that a note describes, so a value can occasionally be off by several times what they show, above all where many bands cross near an edge, as in a supercell."}, "notes": ["The undoped values hang on the gap, and the coefficient above all on the assumption that electrons and holes have the same relaxation time. At 300 K they hold only for a perfect crystal, since a real one's defects can outnumber so few carriers.", "Each mass is that of one parabolic band with as many holes and the same conductivity or Seebeck coefficient. Those are of the holes alone, and count the undoped crystal's own among them.", "The values without an axis are for grains of all orientations side by side.", "While one sign of carrier conducts, the coefficient depends on how the relaxation time changes with energy, and not on its length. The second set of values has scattering in proportion to the density of states, which in doped crystals missed measurements by more, nearly always falling short, and sometimes had the wrong sign.", "Doping only moves the Fermi level in the static crystal's bands, which is crude at 10²¹ per cm³. Phonon drag and polarons are left out, and whether the crystal can be so doped or so heated isn't calculated.", "The remaining notes are on the crystal's structure and ground state.", "r²SCAN+rVV10 puts Cu's and Ag's filled d levels too high, so such a compound's gap is typically 0.6 to 1.1 eV too narrow, and can close.", "With spin–orbit coupling a gap in r²SCAN+rVV10 is usually too narrow, so it needn't be nearer the real one than the gap without."], "caution": "Some of these results are doubtful; see the notes after them.", "structure": {"cell": {"a": 4.098, "c": 11.733}, "sites": [["Cu", "1a", 0, 0, 0], ["Ga", "1d", 0, 0, 0.5], ["Ga", "2f", 0.5, 0.5, 0.2653], ["As", "2g", 0, 0.5, 0.3822], ["Te", "2g", 0, 0.5, 0.8742]], "relaxed_in": "r²SCAN+rVV10", "starting_structure": "a calculated one, made by putting other elements into a structure from the Materials Project or the Crystallography Open Database and relaxing it with the learned potential PET-OMat"}, "values": {"net_doping_per_cm3": [1e+18, 1e+19, 1e+20, 1e+21], "seebeck_coefficient_microvolt_per_K": {"300 K": [359, 206, 110, 58], "600 K": [64, 346, 202, 98], "900 K": [-147, 116, 265, 126]}, "seebeck_coefficient_with_scattering_by_density_of_states_microvolt_per_K": {"300 K": [227, 68, 33, 16], "600 K": [-217, 134, 68, 44], "900 K": [-184, -154, 87, 70]}, "seebeck_coefficient_by_axis_microvolt_per_K": {"a": {"300 K": [351, 202, 114, 64], "600 K": [102, 355, 213, 105], "900 K": [-116, 157, 277, 131]}, "c": {"300 K": [395, 223, 98, -21], "600 K": [-57, 312, 156, 19], "900 K": [-237, -40, 192, 61]}}, "conductivity_over_relaxation_time_1e18_per_ohm_m_s": {"300 K": [0.082, 0.68, 5.3, 34], "600 K": [0.13, 0.54, 4.7, 34], "900 K": [0.89, 0.82, 4.1, 33]}, "conductivity_over_relaxation_time_by_axis_1e18_per_ohm_m_s": {"a": {"300 K": [0.1, 0.81, 6.2, 47], "600 K": [0.15, 0.65, 5.7, 47], "900 K": [0.99, 0.97, 5.3, 46]}, "c": {"300 K": [0.045, 0.43, 3.5, 8.0], "600 K": [0.093, 0.32, 2.6, 8.1], "900 K": [0.68, 0.51, 1.8, 7.7]}}, "undoped_seebeck_coefficient_microvolt_per_K": {"300 K": -353, "600 K": -218, "900 K": -172}, "undoped_seebeck_coefficient_with_scattering_by_density_of_states_microvolt_per_K": {"300 K": -480, "600 K": -248, "900 K": -182}, "undoped_seebeck_coefficient_by_axis_microvolt_per_K": {"a": {"300 K": -310, "600 K": -191, "900 K": -145}, "c": {"300 K": -466, "600 K": -288, "900 K": -250}}, "undoped_conductivity_over_relaxation_time_1e18_per_ohm_m_s": {"300 K": 0.0021, "600 K": 0.15, "900 K": 0.93}, "undoped_conductivity_over_relaxation_time_by_axis_1e18_per_ohm_m_s": {"a": {"300 K": 0.0023, "600 K": 0.16, "900 K": 1.0}, "c": {"300 K": 0.0017, "600 K": 0.13, "900 K": 0.73}}, "undoped_carriers_of_each_sign_per_cm3": {"300 K": 5500000000000000.0, "600 K": 6.3e+17, "900 K": 4.8e+18}, "fermi_level_below_the_valence_band_top_eV": {"300 K": [-0.03, 0.04, 0.14, 0.33], "600 K": [-0.15, -0.04, 0.1, 0.31], "900 K": [-0.2, -0.14, 0.04, 0.29]}, "conductivity_mass_in_electron_masses": {"300 K": [0.34, 0.41, 0.53, 0.82], "600 K": [0.52, 0.53, 0.6, 0.83], "900 K": [0.64, 0.65, 0.69, 0.85]}, "seebeck_mass_in_electron_masses": {"300 K": [0.35, 0.47, 0.87, 2.0], "600 K": [0.78, 0.82, 1.1, 1.8], "900 K": [1.1, 1.1, 1.3, 1.6]}, "highest_power_factor_over_relaxation_time_1e10_W_per_m_K2_s": {"300 K": 11, "600 K": 33, "900 K": 53}, "doping_at_that_power_factor_per_cm3": {"300 K": 1e+21, "600 K": 1e+21, "900 K": 9e+20}, "seebeck_coefficient_at_that_power_factor_microvolt_per_K": {"300 K": 58, "600 K": 98, "900 K": 135}, "with_a_coefficient_of_at_least_100_microvolt_per_K": {"highest_power_factor_over_relaxation_time_1e10_W_per_m_K2_s": {"300 K": 6.8, "600 K": 33}, "doping_at_that_power_factor_per_cm3": {"300 K": 1e+20, "600 K": 9e+20}, "seebeck_coefficient_at_that_power_factor_microvolt_per_K": {"300 K": 100, "600 K": 101}}, "gap_of_these_bands_eV": 0.29}, "ground_state": {"method": "r²SCAN+rVV10", "program": "dft", "energy_above_hull_meV_per_atom": 16, "magnetic_order": "none"}, "notes_on_the_results": {"notes": ["The undoped crystal's own electrons and holes change the coefficient by 10 μV/K or more up to 10¹⁹ per cm³ at 600 K and up to 10¹⁹ at 900 K, and the second set's often at heavier doping and lower temperature too. Those values, of which some even have their sign reversed, hang on the gap, and on giving electrons and holes the same relaxation time. r²SCAN usually makes a gap too narrow. HSE06 gives these bands a gap of 0.80 eV.", "The bands have a gap of 0.29 eV, against a gap of 0.42 eV without spin–orbit coupling.", "Within 0.3 eV of their top, the valence bands have maxima at Γ (one valley) and at Γ (one valley, 0.13 eV lower).", "The sums count the calculated bands' states within 1.2 eV of the band edges, with BoltzTraP2's limit on the Fermi function's argument (fd._FD_XMAX) set to 60. For the second set, our script finds the mean squared velocity at each energy in bins of 0.005 meV, on up to eight randomly shifted k-meshes.", "BoltzTraP2 interpolated the bands from 767 k-points that symmetry leaves distinct, and misses further points near the edges by about 1 meV. The crystal's lattice planes lie up to 11.7 Å apart, so each k-point near a band edge was put on a line of 16 across the zone, at right angles to those planes. As a check, the sums were repeated with lines of half as many, and with a Fourier series that is smoother from one line to the next, and on a coarser mesh of the interpolated bands, each time with other random shifts. That changes the given tables of Seebeck coefficients and conductivities by 2% or less, with a coefficient's size taken as at least 86 μV/K and at most 500.", "The highest power factor is sought among the dopings of 10¹⁷ to 10²¹ per cm³ that give the coefficient the carriers' own sign, and leave the Fermi level within 0.5 eV of the gap. At 300 and 600 K it is still rising at one of those limits. At 300 and 600 K its coefficient is under 100 μV/K in size, so the carriers' own conduction of heat would leave a poor thermoelectric."]}, "run_times": {"this_property": ["r²SCAN single point, 2 runs (8 atoms): 11 s (50 k-points) and 14 s (196 k-points) on 4 vCPUs (AMD EPYC).", "r²SCAN single point with band energies, 2 runs (8 atoms, 128 k-points): 13 s (bands at 10 k-points) and 30 s (bands at 85 k-points) on 4 vCPUs (AMD EPYC).", "r²SCAN+SOC single point with band energies, 4 runs (8 atoms, 100 k-points): from 22 s (bands at 30 k-points) to 44 s (bands at 105 k-points) on 16 vCPUs (AMD EPYC), summing to 2.2 min.", "r²SCAN+SOC single point with band energies, 3 runs (8 atoms, 100 k-points): from 5.5 min (bands at 181 k-points) to 8.7 min (bands at 180 k-points) on 4 vCPUs (Intel Xeon), summing to 21 min.", "BoltzTraP2, band interpolation and Boltzmann transport, 4 runs (8 atoms, 12 bands): from 23 s to 43 s (both of those: 767 irreducible k-points) on 4 vCPUs (AMD EPYC), summing to 2.0 min.", "BoltzTraP2, band interpolation and search for valleys (8 atoms, 12 bands, 232 irreducible k-points): 9 s on 4 vCPUs (AMD EPYC).", "Together these used 2.2 vCPU-hours."]}}